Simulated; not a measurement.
{"title": "SiCl₂ leaving (*Ge)₂(*SiCl)SiCl, with its neighbour's Cl, on Si(100)-(2×1), with one Cl on each dimer atom", "sort": "elimination of a divalent product", "process": "chemical etching, by neutral molecules or atoms in a vacuum, with no ions, light or solvent", "equation": "(*Ge)₂(*SiCl)SiCl → the surface without it + SiCl₂(g)", "notation": "A star marks an atom that is bound to the rest of the solid, a dot a dangling bond, and (g) one molecule or atom in the gas.", "surface": "Si(100)-(2×1), with one Cl on each dimer atom. Ge took the place of two of the Si atoms that bind the reacting atom to the solid.", "series": [{"series": "A surface atom takes its neighbour's end group and leaves with two (the surface: Si(100)-(2×1), with one Cl on each dimer atom; the site: 1; the atom's end groups: Cl; the atom's bonds to the solid: 3; the group that moves: Cl)", "what_changes": "the atom's replaced neighbours", "here": "2 Ge"}, {"series": "A surface atom takes its neighbour's end group and leaves with two (the surface: Si(100)-(2×1), with one X on each dimer atom; the site: 1; the atom's end groups: X; the atom's bonds to the solid: 3; the atom's replaced neighbours: 2 Ge; the group that moves: X)", "what_changes": "the halogen X", "here": "Cl"}], "method": {"slab": "The slab was cut from the bulk crystal, with 7 atomic layers and an H-capped back. The lowest 2 layers and their H are held. For this record DFT relaxed all but the 32 held atoms of the slab's 80 (Ge₂Si₅₄H₁₆Cl₈), in a periodic cell of 10.87 by 10.87 Å at 90° (1.18 nm²) that is 27.5 Å high.", "dft": "Plane-wave PAW DFT, with a cutoff of 510 eV (around which the plane waves fade out), a 2×2 mesh of k-points shifted from Γ by 0.5 and 0.5 of a step, Gaussian smearing of 0.01 eV and a dipole correction. Each gas is one molecule in a box, at the same cutoff. Structures were converged on r²SCAN+rVV10's own forces, to 0.03 eV/Å unless a doubt says otherwise, by our optimiser, in which a learned potential only chooses the next point. Each energy is then a single point with a search for lower electronic states, magnetic ones included. The values in HSE06-D3(BJ), rev-vdW-DF2, RPBE and ωB97M-V are such single points on r²SCAN+rVV10's structures, and not those methods' own minima or saddles. RPBE has no dispersion term, so can put a state that dispersion binds, as it does a large adsorbed molecule, far too high.", "search": "Paths were searched with the potential PET-MAD (PET-MAD-S 1.6, learned from r²SCAN without spin), with D3(BJ) added. From 3 choices of reacting atoms it relaxed 285 poses with the bonds half made, tried to climb from 12 of them to saddles, and drove the bonds from 30 other starts, and found 27 paths, repeats included. The choices were of these sorts: directly; with the two other neighbours drawn together; with the giver drawn towards the vacancy. 7 of the lowest paths were then tried in DFT. The record gives the lowest, preferring those without side reactions. Each saddle has a negative curvature in DFT, and was followed down on both sides. A lower path, or another reaction altogether, may exist. Beside those counts, a second search from 27 new starts, with another learned potential, offered DFT two further paths. The lowest product was also sought by a second search, from new starts.", "zero_point_terms": "They are harmonic, from the vibrations of 14 atoms at and around the reacting bonds, with all the others held."}, "known_errors": ["Against seven measured activation energies of eliminations from silanes, halodisilanes and germanes in the gas, r²SCAN+rVV10 with zero-point terms was off by 0.18 eV on average (8%), and missed our mark on the changes between like reactions (0.28 eV off, or about 100% of their mean size). On those molecules ωB97M-V (7%) and CCSD(T) (5%) met our marks. Taking SiF₂, SiCl₂, GeCl₂ or GeBr₂ out of a whole dimer on a perfect (100) terrace needed about twice the energy that their measured desorption temperatures imply (2.1 eV or 93% more, for an assumed prefactor of 10¹⁴ per second), which missed our mark, so a real face probably loses them by another route.", "In a random 44 steps with a whole barrier, a harder search from another seed moved that by a mean 0.04 eV (3%), and lowered no highest saddle by over 0.05 eV, but in two it found only a barrier 0.3 or 0.5 eV (5 or 48%) higher. Of eight with a partial or stray path, it lowered one by 1.05 eV (75% of those barriers' mean). Of 11 with no barrier, it gave a saddle in one. ", "Energies are electronic ones, extrapolated to no smearing, with no zero-point, thermal or entropy terms and no spin–orbit coupling. They hold for this slab and coverage, and the slab's size wasn't varied for this case."], "doubts": ["This takes an atom from a perfect terrace, and leaves its neighbour stranded beside the vacancy. On a real face that neighbour can move away, and atoms at steps and defects can leave first, which weren't calculated.", "Some of these results are doubtful; see the notes after them."], "reacting_bonds": {"mechanism_searched": "The reacting Si atom takes Cl from a neighbour to which it's bonded, and parts from all three of its neighbours.", "site_and_mechanism": "directly", "bonds_to_form": ["Si49–Cl76"], "bonds_to_break": ["Si52–Cl76", "Si49–Ge41", "Si49–Ge48", "Si49–Si52"]}, "outcome": "Three saddles were found on the path. The step's largest rise is from the surface before the step to the products apart.", "values": [{"quantity": "barrier", "definition": "The energy of saddle 3 less that of the surface before the step. It's the path's largest rise from a minimum to a later saddle.", "eV": {"r²SCAN+rVV10": 4.73, "HSE06-D3(BJ)": 4.81, "rev-vdW-DF2": 3.99, "RPBE": 4.01}, "agreement": "The slab's 3 methods with dispersion span 0.82 eV, or 17% of r²SCAN+rVV10's value.", "zero_point_term_to_add_eV": {"r²SCAN+rVV10": -0.1}}, {"quantity": "reverse barrier", "definition": "The energy of saddle 1 less that of intermediate 1. It's the largest such rise on the way back from the path's end.", "eV": {"r²SCAN+rVV10": 0.99, "HSE06-D3(BJ)": 1.05, "rev-vdW-DF2": 1.09, "RPBE": 1.04}, "agreement": "The slab's 3 methods with dispersion span 0.10 eV, or 10% of r²SCAN+rVV10's value.", "zero_point_term_to_add_eV": {"r²SCAN+rVV10": -0.02}}, {"quantity": "largest rise", "definition": "Each method's own largest rise from one state to a later one, between the reactants and the products, among the states that it calculated. In r²SCAN+rVV10 it's from the surface before the step to the products apart.", "eV": {"r²SCAN+rVV10": 5.24, "HSE06-D3(BJ)": 5.46, "rev-vdW-DF2": 4.4, "RPBE": 4.01}, "agreement": "The slab's 3 methods with dispersion span 1.06 eV, or 20% of r²SCAN+rVV10's value.", "zero_point_term_to_add_eV": {"r²SCAN+rVV10": -0.12}}, {"quantity": "reaction energy", "definition": "The energy of the products apart less that of the surface before the step. It's negative where the step releases energy. The surface after is the lowest of 2 relaxed forms.", "eV": {"r²SCAN+rVV10": 5.24, "HSE06-D3(BJ)": 5.46, "rev-vdW-DF2": 4.4, "RPBE": 3.54}, "agreement": "The slab's 3 methods with dispersion agree on the sign, and span 1.06 eV, or 20% of r²SCAN+rVV10's value. RPBE, without dispersion, has the same sign as r²SCAN+rVV10.", "zero_point_term_to_add_eV": {"r²SCAN+rVV10": -0.12}}, {"quantity": "reaction energy before anything leaves", "definition": "The energy of the path's end less that of the surface before the step.", "eV": {"r²SCAN+rVV10": 4.65, "HSE06-D3(BJ)": 4.69, "rev-vdW-DF2": 3.87, "RPBE": 3.95}, "agreement": "The slab's 3 methods with dispersion agree on the sign, and span 0.82 eV, or 18% of r²SCAN+rVV10's value. RPBE, without dispersion, has the same sign as r²SCAN+rVV10.", "zero_point_term_to_add_eV": {"r²SCAN+rVV10": -0.1}}, {"quantity": "desorption energy of what leaves", "definition": "The energy of the products apart less that of the path's end. It includes the surface's relaxation afterwards, and no barrier to it was searched for.", "eV": {"r²SCAN+rVV10": 0.59, "HSE06-D3(BJ)": 0.77, "rev-vdW-DF2": 0.53, "RPBE": -0.41}, "agreement": "The slab's 3 methods with dispersion agree on the sign, and span 0.24 eV, or 41% of r²SCAN+rVV10's value. RPBE, without dispersion, has the opposite sign to r²SCAN+rVV10.", "zero_point_term_to_add_eV": {"r²SCAN+rVV10": -0.03}}], "rate_constants": {"about": "log₁₀ of rates in s⁻¹ over one saddle at one site, by harmonic transition-state theory. Each takes its method's energies, and r²SCAN+rVV10's quantum vibrations of the atoms that the zero-point terms cover, with those under 50 cm⁻¹ raised to that. The spread is that of the methods with dispersion. It isn't the whole error, since tunnelling, other paths, anharmonic motion and the other atoms' entropy are left out. None is given where a barrier is too low for the theory, or from a molecule that the method binds by under 3kT. They haven't been checked against measurements, and aren't rates of growth or etching.", "tables": [{"of": "From the surface before the step over saddle 3. The products lie above this saddle, so the whole step can be far slower.", "rates": [{"celsius": 25, "log10_per_second": {"r²SCAN+rVV10": -64.2, "HSE06-D3(BJ)": -65.5, "rev-vdW-DF2": -51.6, "RPBE": -52.0}, "spread_in_decades": 13.9}, {"celsius": 250, "log10_per_second": {"r²SCAN+rVV10": -30.0, "HSE06-D3(BJ)": -30.8, "rev-vdW-DF2": -22.9, "RPBE": -23.1}, "spread_in_decades": 7.9}, {"celsius": 600, "log10_per_second": {"r²SCAN+rVV10": -11.8, "HSE06-D3(BJ)": -12.3, "rev-vdW-DF2": -7.6, "RPBE": -7.7}, "spread_in_decades": 4.7}]}, {"of": "Backwards from intermediate 1 over saddle 1.", "rates": [{"celsius": 25, "log10_per_second": {"r²SCAN+rVV10": -3.6, "HSE06-D3(BJ)": -4.6, "rev-vdW-DF2": -5.2, "RPBE": -4.4}, "spread_in_decades": 1.6}, {"celsius": 250, "log10_per_second": {"r²SCAN+rVV10": 3.6, "HSE06-D3(BJ)": 3.1, "rev-vdW-DF2": 2.7, "RPBE": 3.1}, "spread_in_decades": 0.9}, {"celsius": 600, "log10_per_second": {"r²SCAN+rVV10": 7.4, "HSE06-D3(BJ)": 7.1, "rev-vdW-DF2": 6.9, "RPBE": 7.2}, "spread_in_decades": 0.5}]}]}, "notes": ["A separate search over sites and conformers found no product of this equation alone that lies more than 0.05 eV below this path's.", "The first search's path had its top at +4.82 eV from the surface before the step in r²SCAN+rVV10, and a saddle at which none of the step's bonds was clearly changing. So the search was repeated from another seed. This record gives the second path. The first's reaction energy is +5.24 eV.", "HSE06-D3(BJ)'s values are less sure, since the program warned of saddle 3 and the path's end (dispersion reference change)."], "states": {"about": "All of these are r²SCAN+rVV10's, unless a key names another method. An atom's number is its place in the cell, and a bonded neighbour is any atom within about 1.3 times the sum of the covalent radii, which at a saddle can be a mere contact. Energies count from the surface before the step, with any arriving gas far away. An imaginary wavenumber is from DFT's curvature along a direction that the optimiser's model gave, so its size is a lower limit. Bader's charges are left out where their basins were doubtful, and on a slab with covalent bonds between like atoms, where their signs can mislead. Löwdin's are on another scale, and are too positive by the electrons that their orbitals miss, as their mean shows. Atoms' moments are Hirshfeld's. A slab's gap and edges are those of the whole thin slab at its k-points, surface states and underside included, so they aren't the material's own. Those points omit Γ, so they can overstate even the slab's gap, and serve only to compare states. Where a molecule has no bound empty level, its LUMO is a state of its box. The dipole is the whole cell's, and is positive where its positive end is on top.", "in_order": [{"state": "the surface before the step", "is": "a minimum", "energy_eV": 0.0, "lengths_Å": {"Si49–Cl76": 3.67, "Si52–Cl76": 2.06, "Si49–Ge41": 2.39, "Si49–Ge48": 2.39, "Si49–Si52": 2.41}, "bonded_neighbours_Å": {"Ge41": "Si49 2.39, Si50 2.39, Si37 2.40, Si34 2.40", "Ge48": "Si49 2.39, Si56 2.39, Si36 2.40, Si33 2.40", "Si49": "Cl73 2.06, Ge48 2.39, Ge41 2.39, Si52 2.41", "Si52": "Cl76 2.06, Si43 2.36, Si44 2.36, Si49 2.41", "Cl76": "Si52 2.06"}, "loewdin_charges_e": {"Ge41": -0.12, "Ge48": -0.12, "Si49": 0.42, "Si52": 0.37, "Cl76": -0.2, "mean of all atoms": 0.04}, "gap_eV": {"r²SCAN+rVV10": 1.5, "HSE06-D3(BJ)": 1.94}, "band_edges_from_the_vacuum_eV": {"r²SCAN+rVV10": {"highest_filled": -6.16, "lowest_empty": -4.66}, "HSE06-D3(BJ)": {"highest_filled": -6.49, "lowest_empty": -4.55}}, "dipole_e_Å": -0.65}, {"state": "the path's start", "is": "a minimum", "energy_eV": 0.0, "lengths_Å": {"Si49–Cl76": 3.67, "Si52–Cl76": 2.06, "Si49–Ge41": 2.39, "Si49–Ge48": 2.39, "Si49–Si52": 2.41}}, {"state": "saddle 1", "is": "a saddle", "energy_eV": 2.53, "lengths_Å": {"Si49–Cl76": 2.07, "Si52–Cl76": 3.12, "Si49–Ge41": 2.4, "Si49–Ge48": 2.39, "Si49–Si52": 3.24}, "angles_deg": {"Si52–Cl76–Si49": 74, "Ge41–Si49–Cl76": 122, "Ge48–Si49–Cl76": 122, "Si52–Si49–Cl76": 68}, "imaginary_wavenumber_per_cm": 113, "bonded_neighbours_Å": {"Ge41": "Si50 2.38, Si37 2.39, Si49 2.40, Si34 2.43", "Ge48": "Si56 2.38, Si36 2.39, Si49 2.39, Si33 2.43", "Si49": "Cl76 2.07, Cl73 2.07, Ge48 2.39, Ge41 2.40", "Si52": "Si44 2.32, Si43 2.32", "Cl76": "Si49 2.07"}, "loewdin_charges_e": {"Ge41": -0.13, "Ge48": -0.13, "Si49": 0.66, "Si52": 0.11, "Cl76": -0.17, "mean of all atoms": 0.04}, "moments_muB": {"cell": 0.0}, "gap_eV": {"r²SCAN+rVV10": 0.99, "HSE06-D3(BJ)": 1.32}, "dipole_e_Å": -0.61}, {"state": "intermediate 1", "is": "a minimum", "energy_eV": 1.53, "lengths_Å": {"Si49–Cl76": 2.17, "Si52–Cl76": 2.4, "Si49–Ge41": 2.37, "Si49–Ge48": 2.37, "Si49–Si52": 3.97}, "bonded_neighbours_Å": {"Ge41": "Si49 2.37, Si50 2.39, Si37 2.39, Si34 2.41", "Ge48": "Si49 2.37, Si56 2.39, Si36 2.39, Si33 2.41", "Si49": "Cl73 2.04, Cl76 2.17, Ge41 2.37, Ge48 2.37", "Si52": "Si43 2.39, Si44 2.39, Cl76 2.40", "Cl76": "Si49 2.17, Si52 2.40"}, "loewdin_charges_e": {"Ge41": -0.14, "Ge48": -0.14, "Si49": 0.67, "Si52": 0.07, "Cl76": -0.05, "mean of all atoms": 0.04}, "gap_eV": {"r²SCAN+rVV10": 1.42, "HSE06-D3(BJ)": 1.85}, "dipole_e_Å": -0.54}, {"state": "saddle 2", "is": "a saddle", "energy_eV": 4.45, "lengths_Å": {"Si49–Cl76": 2.28, "Si52–Cl76": 2.45, "Si49–Ge41": 2.84, "Si49–Ge48": 3.81, "Si49–Si52": 4.5}, "angles_deg": {"Si52–Cl76–Si49": 144, "Ge41–Si49–Cl76": 93, "Ge48–Si49–Cl76": 77, "Si52–Si49–Cl76": 19}, "imaginary_wavenumber_per_cm": 49, "bonded_neighbours_Å": {"Ge41": "Si37 2.42, Si34 2.42, Si50 2.52, Si49 2.84", "Ge48": "Si36 2.39, Si33 2.41, Si56 2.49", "Si49": "Cl73 2.07, Cl76 2.28, Cl74 2.44, Ge41 2.84", "Si52": "Si44 2.38, Si43 2.41, Cl76 2.45", "Cl76": "Si49 2.28, Si52 2.45"}, "loewdin_charges_e": {"Ge41": -0.03, "Ge48": -0.14, "Si49": 0.59, "Si52": 0.09, "Cl76": -0.13, "mean of all atoms": 0.04}, "gap_eV": {"r²SCAN+rVV10": 0.68, "HSE06-D3(BJ)": 1.01}, "dipole_e_Å": -0.42, "other_bonds_since_the_reactants": "Si49–Cl74 formed"}, {"state": "intermediate 2", "is": "a minimum", "energy_eV": 4.44, "lengths_Å": {"Si49–Cl76": 2.36, "Si52–Cl76": 2.41, "Si49–Ge41": 3.12, "Si49–Ge48": 3.97, "Si49–Si52": 4.59}, "other_bonds_since_the_reactants": "Ge41–Ge48 and Si49–Cl74 formed"}, {"state": "saddle 3", "is": "a saddle", "energy_eV": 4.73, "lengths_Å": {"Si49–Cl76": 2.1, "Si52–Cl76": 3.62, "Si49–Ge41": 3.33, "Si49–Ge48": 4.45, "Si49–Si52": 5.11}, "angles_deg": {"Si52–Cl76–Si49": 124, "Ge41–Si49–Cl76": 87, "Ge48–Si49–Cl76": 65, "Si52–Si49–Cl76": 36}, "imaginary_wavenumber_per_cm": 39, "bonded_neighbours_Å": {"Ge41": "Si34 2.42, Si37 2.42, Si50 2.50", "Ge48": "Si36 2.40, Si33 2.43, Si56 2.50", "Si49": "Cl73 2.08, Cl76 2.10, Cl74 2.68", "Si52": "Si43 2.37, Si44 2.37", "Cl76": "Si49 2.10"}, "loewdin_charges_e": {"Ge41": -0.06, "Ge48": -0.06, "Si49": 0.52, "Si52": 0.14, "Cl76": -0.22, "mean of all atoms": 0.04}, "gap_eV": {"r²SCAN+rVV10": 0.74, "HSE06-D3(BJ)": 1.06}, "dipole_e_Å": -0.69, "other_bonds_since_the_reactants": "Si49–Cl74 formed"}, {"state": "the path's end", "is": "a minimum", "energy_eV": 4.65, "lengths_Å": {"Si49–Cl76": 2.1, "Si52–Cl76": 4.11, "Si49–Ge41": 3.56, "Si49–Ge48": 4.54, "Si49–Si52": 5.15}, "bonded_neighbours_Å": {"Ge41": "Si37 2.42, Si34 2.43, Si50 2.50", "Ge48": "Si36 2.41, Si33 2.43, Si56 2.50", "Si49": "Cl73 2.09, Cl76 2.10", "Si52": "Si44 2.37, Si43 2.37", "Cl76": "Si49 2.10"}, "loewdin_charges_e": {"Ge41": -0.06, "Ge48": -0.03, "Si49": 0.5, "Si52": 0.13, "Cl76": -0.22, "mean of all atoms": 0.04}, "gap_eV": {"r²SCAN+rVV10": 0.65, "HSE06-D3(BJ)": 1.0}, "dipole_e_Å": -0.71}, {"state": "the surface after the step", "is": "a minimum", "bonded_neighbours_Å": {"Ge41": "Si37 2.41, Si34 2.43, Si50 2.50", "Ge48": "Si36 2.41, Si33 2.43, Si56 2.50", "Si52": "Si43 2.37, Si44 2.37"}, "loewdin_charges_e": {"Ge41": -0.05, "Ge48": -0.05, "Si52": 0.12, "mean of all atoms": 0.04}, "gap_eV": {"r²SCAN+rVV10": 0.65, "HSE06-D3(BJ)": 1.01}, "band_edges_from_the_vacuum_eV": {"r²SCAN+rVV10": {"highest_filled": -6.0, "lowest_empty": -5.35}, "HSE06-D3(BJ)": {"highest_filled": -6.26, "lowest_empty": -5.25}}, "dipole_e_Å": -0.59}, {"state": "the leaving gas", "is": "a molecule of SiCl₂", "lengths_Å": {"Si49–Cl76": 2.08}, "bonded_neighbours_Å": {"Si49": "Cl76 2.08, Cl73 2.08", "Cl76": "Si49 2.08"}, "loewdin_charges_e": {"Si49": 0.6, "Cl76": -0.2, "mean of all atoms": 0.06}, "homo_lumo_gap_eV": {"r²SCAN+rVV10": 3.3, "HSE06-D3(BJ)": 4.12}}]}, "structures": {"about": "Positions in Å of the reacting groups and the atoms that hold them, with the vacuum along +z. The minima and saddles are r²SCAN+rVV10's. The slab is periodic in its plane, so two bonded atoms may be printed a cell apart.", "the path's start": "Si33 -0.01 5.45 12.46; Si34 2.70 8.17 12.46; Si36 2.73 2.71 12.24; Si37 5.45 5.42 12.24; Ge41 4.14 6.74 13.76; Si43 4.01 1.42 13.73; Si44 6.74 4.14 13.73; Ge48 1.41 4.02 13.76; Si49 3.24 4.91 15.00; Si50 5.98 7.66 14.97; Si52 4.95 3.20 14.95; Si56 0.49 2.17 14.97; Cl73 2.77 5.38 16.94; Cl74 5.50 8.14 16.91; Cl76 5.47 2.68 16.87", "saddle 1": "Si33 -0.01 5.48 12.51; Si34 2.68 8.17 12.51; Si36 2.75 2.73 12.27; Si37 5.43 5.40 12.27; Ge41 4.15 6.73 13.80; Si43 4.04 1.36 13.69; Si44 6.80 4.11 13.69; Ge48 1.42 4.00 13.80; Si49 2.80 5.35 15.22; Si50 5.99 7.67 14.98; Si52 5.08 3.08 14.85; Si56 0.48 2.16 14.98; Cl73 1.44 6.72 15.97; Cl74 5.52 8.16 16.92; Cl76 3.50 4.65 17.04", "saddle 2": "Si33 0.02 5.45 12.43; Si34 2.67 8.16 12.46; Si36 2.77 2.76 12.27; Si37 5.39 5.32 12.26; Ge41 3.87 6.48 13.72; Si43 4.12 1.53 13.76; Si44 6.71 4.04 13.72; Ge48 1.69 4.30 13.74; Si49 3.45 6.23 16.52; Si50 5.92 7.49 14.79; Si52 5.70 2.54 15.26; Si56 0.67 2.37 14.93; Cl73 2.73 6.17 18.46; Cl74 5.36 7.70 16.89; Cl76 4.44 4.17 16.59", "saddle 3": "Si33 0.02 5.48 12.47; Si34 2.66 8.16 12.47; Si36 2.78 2.77 12.26; Si37 5.37 5.37 12.28; Ge41 3.85 6.50 13.78; Si43 4.10 1.45 13.71; Si44 6.69 4.04 13.71; Ge48 1.69 4.29 13.76; Si49 2.94 7.17 16.92; Si50 5.86 7.50 14.87; Si52 5.22 2.93 15.20; Si56 0.65 2.35 14.96; Cl73 2.71 7.92 18.85; Cl74 5.48 8.03 16.89; Cl76 3.33 5.15 17.34", "the path's end": "Si33 0.01 5.49 12.46; Si34 2.66 8.16 12.48; Si36 2.77 2.77 12.27; Si37 5.38 5.38 12.27; Ge41 3.85 6.49 13.79; Si43 4.12 1.47 13.72; Si44 6.69 4.03 13.72; Ge48 1.68 4.30 13.77; Si49 2.44 7.51 16.89; Si50 5.84 7.49 14.93; Si52 4.81 3.35 15.00; Si56 0.63 2.35 14.95; Cl73 2.60 8.17 18.87; Cl74 5.54 8.01 16.92; Cl76 2.08 5.47 17.22"}, "notes_on_the_results": {"doubts": ["At saddle 3 none of the step's own bonds is clearly forming or breaking: each is either well beyond a bond's length or little changed by the unstable mode, in which Si52 moves most. So it's either a very loose saddle or that of another motion on the way, such as a group's turning. Values that rest on it are this path's, and a better path may lie lower."]}, "run_times": ["r²SCAN+rVV10 relaxation, with the learned potential PET-MAD choosing the steps, 11 runs (77 to 80 atoms): 26 to 293 s each on 16 vCPUs (AMD EPYC, Intel Xeon).", "r²SCAN+rVV10 single point, with a search for lower electronic states, 23 runs (77 to 80 atoms): 52 to 451 s each on 16 vCPUs (AMD EPYC, AMD EPYC 9755, Intel Xeon).", "search for the step's paths with the learned potential PET-MAD and D3(BJ), 2 runs (80 atoms): 1,934 to 2,122 s each on 16 vCPUs (AMD EPYC).", "starts for a second search with the learned potential PET-MAD and D3(BJ), 2 runs (80 atoms): 144 to 149 s each on 8 vCPUs (Intel Xeon).", "searches for saddles and their ends with a learned potential, and not DFT, 2 runs (80 atoms): 52 to 81 s each on one shared H100.", "r²SCAN+rVV10 search for saddles and their ends in the DFT code, with the learned potential PET-MAD choosing the steps, 2 runs (80 atoms): 6,328 to 17,843 s each on 16 vCPUs (AMD EPYC, Intel Xeon).", "search for the lowest product with the learned potential PET-MAD and D3(BJ) (80 atoms): 108 s on 16 vCPUs (AMD EPYC).", "first guesses at the step's saddles with the learned potential PET-MAD and D3(BJ) (80 atoms): 244 s on 16 vCPUs (AMD EPYC).", "relaxations with a learned potential, and not DFT (77 atoms): 8 s on one shared H100.", "checks of the proposed structures with the learned potential PET-MAD and D3(BJ) (80 atoms): 23 s on 8 vCPUs (AMD EPYC).", "r²SCAN+rVV10 relaxation of a molecule in the DFT code, with the learned potential PET-MAD choosing the steps, 2 runs (3 atoms): 28 to 29 s each on 8 vCPUs (AMD EPYC, AMD EPYC 9755).", "r²SCAN+rVV10 single point of a molecule in the DFT code, with a search for lower electronic states, 2 runs (3 atoms): 18 to 48 s each on 8 vCPUs (AMD EPYC, AMD EPYC 9755).", "rev-vdW-DF2 single point of a molecule in the DFT code, with a search for lower electronic states, 2 runs (3 atoms): 21 to 28 s each on 8 vCPUs (AMD EPYC, AMD EPYC 9755).", "RPBE single point of a molecule in the DFT code, with a search for lower electronic states, 2 runs (3 atoms): 10 to 13 s each on 8 vCPUs (AMD EPYC, AMD EPYC 9755).", "HSE06-D3(BJ) single point of a molecule in the DFT code, with a search for lower electronic states, 2 runs (3 atoms): 11 to 24 s each on 8 vCPUs (AMD EPYC, AMD EPYC 9755).", "rev-vdW-DF2 single point, with a search for lower electronic states, 3 runs (80 atoms): 33 to 79 s each on 16 vCPUs (AMD EPYC, Intel Xeon).", "RPBE single point, with a search for lower electronic states, 3 runs (80 atoms): 22 to 61 s each on 16 vCPUs (AMD EPYC, Intel Xeon).", "HSE06-D3(BJ) single point, with a search for lower electronic states, 2 runs (80 atoms): 13 to 20 s each on one H200.", "rev-vdW-DF2 single points on 3 structures in the DFT code, with a search for lower electronic states (80 atoms): 202 s on 16 vCPUs (AMD EPYC).", "RPBE single points on 3 structures in the DFT code, with a search for lower electronic states (80 atoms): 123 s on 16 vCPUs (AMD EPYC).", "HSE06-D3(BJ) single points on 3 structures in the DFT code, with a search for lower electronic states (80 atoms): 36 s on one H200.", "r²SCAN+rVV10 force constants by finite differences in the DFT code, 11 runs (77 to 80 atoms): 400 to 5,285 s each on 16 vCPUs (AMD EPYC, Intel Xeon).", "r²SCAN+rVV10 force constants by finite differences in the DFT code, 2 runs (3 atoms): 60 to 61 s each on 8 vCPUs (AMD EPYC, AMD EPYC 9755).", "single points on a second search's paths with the learned potential PET-MAD and D3(BJ) (80 atoms): 54 s on 4 vCPUs (Intel Xeon).", "rev-vdW-DF2 single points on 5 structures in the DFT code, with a search for lower electronic states (80 atoms): 721 s on 16 vCPUs (AMD EPYC 9755).", "RPBE single points on 5 structures in the DFT code, with a search for lower electronic states (80 atoms): 363 s on 16 vCPUs (AMD EPYC).", "HSE06-D3(BJ) single points on 5 structures in the DFT code, with a search for lower electronic states (80 atoms): 1,560 s on 16 vCPUs (AMD EPYC).", "HSE06-D3(BJ) single point, with a search for lower electronic states (80 atoms): 247 s on 16 vCPUs (AMD EPYC).", "ωB97M-V single point, with a search for lower electronic states (80 atoms): 1,403 s on 16 vCPUs (AMD EPYC)."]}